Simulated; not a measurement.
{"material": "amorphous Ti₃₅Te₆₅ oxide", "family": "optical oxide films and glasses", "design": {"base": "Te", "second": "Ti", "second_percent": 35, "third": null, "third_percent": 0, "fourth": null, "fourth_percent": 0}, "nominal_atomic_percent": {"O": 66.67, "Te": 21.67, "Ti": 11.67}, "method": "One cell of this glass, which learned potentials quenched from the melt and DFT then relaxed. One cell's values scatter about the glass's. Springs kept the hot anions from pairing. So fast a quench leaves more disorder than a real glass has, and the composition may really crystallise or unmix. VASP then calculated the cells in r²SCAN+rVV10 at one k-point, without spin. A cell counts as relaxed if no force is over 0.15 eV/Å. A learned potential proposes how the ions follow a strain or a field, and directions in which it slides are pinned. That can leave one cell's modulus a fifth too high. The moduli are Voigt's averages, an upper bound. Neighbours are counted within 1.32 times the cation's usual distance to its three nearest anions, and their means are over the cations. The mean bond length averages each kind of bond's median. The formation energy is from the elements' crystals and molecules, whose runs had their own cutoff and k-meshes, with no correction. The electrons' responses are plain r²SCAN's. The spectrum is of independent electrons on a finer mesh, with the empty bands raised by HSE06's shift. Tauc's line is fitted where α is 30,000 to 200,000 per cm, and no gap is given where it ends well below the cells' lowest transitions. The index is at 633 nm, from ε∞ in a finite field, with that spectrum's dispersion.", "check_against_measurements": {"summary": "Against measurements on dense films and bulk glasses of oxides and oxynitrides, this method's mean error, and its root-mean-square error in a change, were: density 1% low and 5% (45 cases); Young's modulus 18% low and 21% (29 cases); index 1% high and 3% (34 cases); dielectric constant κ 3% low and 37% (76 cases); Tauc gap 13% low and 23% (31 cases, and 1 with no value). Over amorphous materials of all sorts, they were 1% high and 2% for 50 bond lengths, and 1% high and 13% for 53 coordination numbers. No formation energy or thermal conductivity was compared.", "properties": {"density": {"bar": "met", "least_change_taken_as_resolved": "12%"}, "Young's modulus": {"bar": "missed, with an error in a change of 21% (23% among films), against a bar of 11% and 64% for predicting no change", "least_change_taken_as_resolved": "26%"}, "refractive index": {"bar": "missed, with an error in a change of 4.1% among films, against a bar of 3.5% and 19% for predicting no change", "least_change_taken_as_resolved": "7%"}, "dielectric constant κ": {"bar": "missed, with an error in a change of 37% (45% among films), against a bar of 15% and 90% for predicting no change", "least_change_taken_as_resolved": "57%"}, "Tauc gap": {"bar": "missed, with an error in a change of 23%, against a bar of 9% and 39% for predicting no change", "least_change_taken_as_resolved": "26%"}, "mean bond length": {"bar": "missed, with an error in a change of 2.7% among films, against a bar of 2% and 22% for predicting no change", "least_change_taken_as_resolved": "4%"}, "mean coordination number": {"bar": "missed, with an error in a change of 13% (15% among films), against a bar of 10% and 69% for predicting no change", "least_change_taken_as_resolved": "17%"}}}, "atoms_in_the_cell": {"O": 68, "Te": 22, "Ti": 12}, "density_g_per_cm3": 5.072, "youngs_modulus_gpa": 59.231, "mean_coordination": 4.5, "mean_bond_length_angstrom": 1.939, "formation_energy_ev_per_atom": -1.86, "static_dielectric_constant": 26.237, "refractive_index": 2.277, "tauc_gap_ev": 3.462, "bulk_modulus_gpa": 38.848, "shear_modulus_gpa": 23.771, "electronic_dielectric_constant": 4.865, "hse06_gap_between_levels_at_gamma_ev": 3.778, "failures": [], "structure_from_the_learned_potential": {"cubic_cell_side_angstrom": 11.299, "positions_angstrom": {"O": [[6.224, 0.098, 10.06], [4.736, 4.904, 7.694], [5.984, 3.562, 2.041], [3.401, 1.882, 3.023], [7.639, 11.06, 3.207], [3.631, 8.584, 7.725], [4.767, 7.259, 4.32], [7.213, 8.647, 2.424], [6.161, 10.632, 6.496], [3.751, 5.377, 2.594], [5.746, 7.345, 7.078], [1.46, 1.814, 9.991], [3.246, 8.3, 1.798], [1.328, 1.555, 6.84], [3.445, 2.854, 6.322], [0.883, 10.551, 8.518], [3.079, 0.006, 1.089], [8.004, 8.942, 10.91], [10.634, 8.874, 10.562], [7.978, 1.016, 7.796], [5.742, 7.908, 9.976], [0.302, 8.458, 4.884], [10.036, 2.314, 9.784], [5.7, 6.874, 1.112], [1.392, 10.252, 2.797], [8.346, 0.393, 0.741], [2.335, 6.02, 7.826], [1.056, 2.057, 1.496], [6.914, 5.17, 6.212], [3.028, 4.103, 10.009], [0.07, 4.115, 11.184], [3.433, 11.229, 7.449], [10.504, 3.04, 5.514], [10.806, 6.515, 8.943], [5.838, 4.864, 10.617], [8.165, 4.079, 3.827], [5.434, 3.764, 4.413], [8.901, 4.065, 7.967], [6.024, 2.382, 6.84], [0.702, 7.372, 2.067], [5.078, 9.868, 3.775], [9.045, 4.927, 10.674], [0.958, 1.175, 4.054], [3.508, 6.392, 11.073], [9.247, 5.668, 5.95], [5.659, 1.176, 4.51], [8.972, 10.957, 9.647], [0.509, 4.243, 8.59], [5.602, 0.78, 1.76], [10.924, 0.218, 0.131], [4.379, 2.115, 10.977], [9.555, 2.782, 1.143], [10.483, 10.934, 6.341], [9.357, 7.972, 6.218], [3.267, 5.379, 5.402], [5.333, 9.759, 0.744], [0.584, 5.879, 5.301], [7.838, 5.357, 1.504], [8.007, 7.552, 8.408], [1.419, 8.22, 8.998], [9.816, 1.162, 3.328], [1.804, 10.418, 5.538], [9.426, 7.16, 3.506], [3.343, 8.989, 10.389], [3.486, 0.072, 9.844], [9.783, 9.476, 1.809], [1.582, 3.678, 4.235], [7.052, 8.255, 5.251]], "Te": [[1.662, 4.446, 6.001], [7.015, 0.915, 6.006], [3.058, 6.586, 3.776], [8.246, 1.447, 2.319], [6.566, 4.962, 3.223], [11.184, 0.669, 7.749], [7.784, 1.161, 9.695], [8.458, 3.938, 6.013], [4.095, 4.643, 0.268], [7.059, 6.276, 11.24], [1.436, 8.864, 1.348], [5.234, 8.859, 5.473], [8.782, 8.993, 3.384], [2.899, 0.798, 5.901], [4.341, 6.729, 8.27], [1.338, 5.76, 9.443], [9.922, 4.662, 1.074], [11.176, 2.766, 3.754], [10.868, 8.461, 8.74], [7.101, 9.084, 9.277], [3.265, 2.031, 9.415], [0.172, 10.346, 4.579]], "Ti": [[10.075, 4.055, 9.297], [2.756, 9.771, 8.779], [6.121, 10.238, 2.402], [2.079, 0.838, 2.319], [5.01, 3.819, 6.263], [0.056, 1.949, 11.192], [10.439, 7.024, 5.081], [4.655, 0.169, 0.115], [5.144, 2.151, 3.118], [7.765, 7.005, 6.593], [9.569, 10.215, 0.098], [4.373, 8.099, 0.286]]}}, "structure_relaxed_by_dft": {"cubic_cell_side_angstrom": 11.353, "positions_angstrom": {"O": [[6.305, 0.03, 10.128], [4.7, 4.822, 7.723], [5.978, 3.56, 2.068], [3.406, 1.889, 3.072], [7.684, 11.146, 3.201], [3.759, 8.623, 7.929], [4.763, 7.297, 4.28], [7.273, 8.721, 2.402], [6.14, 10.634, 6.496], [3.757, 5.411, 2.601], [5.626, 7.219, 6.977], [1.503, 1.847, 10.069], [3.273, 8.37, 1.831], [1.346, 1.54, 6.858], [3.476, 2.803, 6.267], [0.853, 10.629, 8.568], [3.075, 0.021, 1.118], [8.154, 8.956, 10.861], [10.804, 9.016, 10.618], [7.971, 0.905, 7.839], [5.773, 8.032, 10.063], [0.21, 8.542, 4.885], [10.162, 2.352, 9.815], [5.731, 6.93, 1.119], [1.422, 10.338, 2.854], [8.41, 0.374, 0.749], [2.42, 6.113, 7.876], [1.096, 2.134, 1.504], [6.945, 5.093, 6.285], [3.083, 4.123, 10.064], [0.078, 4.191, 11.187], [3.424, 11.272, 7.499], [10.563, 3.105, 5.511], [10.906, 6.661, 8.989], [5.831, 4.882, 10.714], [8.174, 4.012, 3.834], [5.474, 3.751, 4.446], [9.053, 4.083, 7.937], [6.051, 2.312, 6.882], [0.737, 7.466, 2.078], [5.147, 9.887, 3.817], [9.083, 4.942, 10.684], [0.958, 1.275, 4.064], [3.539, 6.427, 11.154], [9.222, 5.654, 5.843], [5.684, 1.168, 4.536], [9.087, 11.062, 9.713], [0.542, 4.379, 8.614], [5.611, 0.77, 1.79], [11.006, 0.253, 0.19], [4.405, 2.1, 11.047], [9.666, 2.8, 1.104], [10.533, 10.978, 6.375], [9.365, 7.947, 6.3], [3.266, 5.416, 5.396], [5.347, 9.821, 0.781], [0.576, 5.99, 5.537], [7.836, 5.32, 1.489], [7.869, 7.46, 8.401], [1.453, 8.31, 8.954], [9.858, 1.211, 3.34], [1.762, 10.476, 5.592], [9.453, 7.217, 3.533], [3.319, 9.052, 10.516], [3.528, 0.086, 9.903], [9.832, 9.515, 1.807], [1.501, 3.859, 4.215], [7.036, 8.239, 5.296]], "Te": [[1.671, 4.502, 6.006], [7.028, 0.845, 6.037], [3.062, 6.613, 3.776], [8.298, 1.439, 2.313], [6.604, 4.927, 3.25], [11.231, 0.688, 7.755], [7.811, 1.121, 9.723], [8.514, 3.904, 6.028], [4.074, 4.669, 0.285], [7.06, 6.266, 11.327], [1.478, 8.959, 1.38], [5.223, 8.84, 5.487], [8.836, 9.031, 3.373], [2.916, 0.776, 5.941], [4.396, 6.647, 8.325], [1.338, 5.894, 9.463], [9.974, 4.679, 1.011], [11.211, 2.824, 3.749], [10.964, 8.624, 8.799], [7.144, 9.089, 9.299], [3.294, 2.061, 9.492], [0.165, 10.419, 4.603]], "Ti": [[10.168, 4.083, 9.33], [2.808, 9.82, 8.836], [6.153, 10.29, 2.423], [2.069, 0.883, 2.349], [5.054, 3.752, 6.3], [0.072, 1.973, 11.264], [10.452, 7.063, 5.151], [4.632, 0.144, 0.134], [5.158, 2.143, 3.144], [7.74, 6.958, 6.603], [9.643, 10.297, 0.104], [4.386, 8.144, 0.306]]}}, "run_times": ["melt and quench on the learned potential PET-MAD-S 1.6 (with VASP's single points, to correct its pressure), 6 runs (99 to 102 atoms): 7,966 to 10,055 s each on 4 vCPUs (AMD EPYC).", "r²SCAN+rVV10 relaxation in VASP, 6 runs (99 to 102 atoms): 370 to 1,433 s each on 16 vCPUs (AMD EPYC, Intel Xeon).", "r²SCAN response to a field in VASP, 4 runs (99 to 102 atoms): 951 to 2,099 s each on 16 vCPUs (AMD EPYC, Intel Xeon).", "r²SCAN+rVV10 force constants in VASP, 4 runs (99 to 102 atoms): 541 to 731 s each on 16 vCPUs (AMD EPYC, Intel Xeon).", "r²SCAN+rVV10 elastic constants in VASP, 5 runs (99 to 102 atoms): 797 to 1,343 s each on 16 vCPUs (AMD EPYC, Intel Xeon).", "HSE06 levels in VASP, 4 runs (99 to 102 atoms): 239 to 387 s each on 16 vCPUs (AMD EPYC, Intel Xeon).", "r²SCAN optical spectrum in VASP, 4 runs (99 to 102 atoms): 580 to 904 s each on 16 vCPUs (AMD EPYC, Intel Xeon).", "r²SCAN+rVV10 elastic constants in VASP, with no result: 877 s on 16 vCPUs (AMD EPYC)."]}